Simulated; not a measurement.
{"formula": "CaCr2Al9", "space_group": "P6/mmm", "property": "electric field gradients and quadrupole couplings", "method": {"name": "r²SCAN", "program": "dft", "known_error": "In our tests on 74 crystals, none a known magnet or with a U, 83 quadrupole couplings lay typically 10% from the measured ones, but small ones can be far off, and in four salts with nearly degenerate d orbitals Fe's Mössbauer splittings were mostly 1.6 to 3 times too large."}, "notes": ["The gradients are for atoms at rest. Vzz is the tensor's principal value of largest size. A coupling is the size of eQVzz/h, for the isotope's tabulated quadrupole moment Q (Stone, IAEA, INDC(NDS)-0833, 2021). A site's number counts its element's sites in the structure's order.", "The remaining notes are on the crystal's structure and ground state.", "r²SCAN puts the magnetic metals Cr, Fe and Co too low in energy beside many of their compounds, so one that has been made can seem unstable, most of all where that element is among its competing phases.", "r²SCAN can give a metal moments that are too large, or that the real one lacks, and can choose the wrong order."], "caution": "Some of these results are doubtful; see the notes after them.", "values": {"sites": {"Ca": {"Vzz_1e21_V_per_m2": 3.5, "asymmetry": 0.0, "isotope": "43Ca", "quadrupole_coupling_size_MHz": 3.45, "highest_NQR_line_MHz": 0.74}, "Cr": {"Vzz_1e21_V_per_m2": 1.19, "asymmetry": 0.0, "isotope": "53Cr", "quadrupole_coupling_size_MHz": 4.31, "highest_NQR_line_MHz": 2.16}, "Al1": {"Vzz_1e21_V_per_m2": -4.44, "asymmetry": 0.21, "Vzz_axis": "at right angles to c (towards a neighbouring Cr)", "isotope": "27Al", "quadrupole_coupling_size_MHz": 15.8, "highest_NQR_line_MHz": 4.69}, "Al2": {"Vzz_1e21_V_per_m2": -1.94, "asymmetry": 0.76, "Vzz_axis": "at right angles to c", "isotope": "27Al", "quadrupole_coupling_size_MHz": 6.86, "highest_NQR_line_MHz": 1.89}}}, "structure": {"cell": {"a": 8.796, "c": 2.989}, "sites": [["Ca", "1a", 0, 0, 0], ["Cr", "2c", "1/3", "2/3", 0], ["Al", "3f", 0.5, 0, 0], ["Al", "6m", 0.1879, 0.3758, 0.5]], "relaxed_in": "r²SCAN", "starting_structure": "a calculated one from the Alexandria database"}, "ground_state": {"method": "r²SCAN", "program": "dft", "energy_above_hull_meV_per_atom": 130, "magnetic_order": "antiferromagnetic"}, "notes_on_the_results": {"notes": ["By Löwdin's projections, Al1's p orbital along the axis of Vzz holds 0.83 electrons, and the two across it 0.61 each on average; Al2's p orbital along the axis of Vzz holds 0.87 electrons, and the two across it 0.68 each on average. These counts move charge from anions to cations, so they compare only between sites with like neighbours, and to about 0.03 electron. In our tests such counts followed large changes of a gradient, but not always those of about 10%.", "At Ca and Cr, a coarser mesh of k-points may change the gradient by up to a quarter, or by 0.04 × 10²¹ V/m² where it is small.", "The gradients are those of the magnetic state, whose order, uneven filling of the orbitals or slight distortion can give a site a gradient or an asymmetry that the structure's symmetry forbids. Where it makes a site's atoms differ, the largest is given. Vzz runs from −1.94 to −1.64 at Al2. An NQR line leaves out the hyperfine field of that order, which would split it.", "The remaining notes are on the crystal's structure and ground state.", "In its magnetic order, a distortion shifts atoms by up to 0.02 Å, which is averaged out in the structure that is given."]}, "run_times": {"this_property": ["r²SCAN single point with electric field gradients, 2 runs (48 atoms, spin-polarised): 21 s (100 k-points) and 34 s (180 k-points) on 16 vCPUs (AMD EPYC).", "r²SCAN single point (48 atoms, 144 k-points, spin-polarised): 57 s on 16 vCPUs (Intel Xeon).", "Together these used 30 vCPU-minutes."]}}